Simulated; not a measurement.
{"formula": "CsRbIn2I6", "space_group": "R3", "property": "Bader charges", "method": {"name": "r²SCAN+rVV10, with Bader's analysis of the density", "program": "our DFT code", "known_error": "In our tests on over 100 crystals, our DFT code's and VASP's mean charges of an element differed by 0.01 e in the median, and by about 0.3 e at most, in perchlorates, where our DFT code's match a calculation with all the electrons."}, "notes": ["Sites are numbered by element in the order of the structure's list, and are given only where an element's atoms differ by 0.05 e or more.", "A Bader charge is not an oxidation state: in a salt it's usually smaller, and in an alloy it also counts how the atoms share the space.", "Our own script averages the atoms' charges, and gives any maximum of the density on a bond between two like atoms of a non-metal or metalloid to those atoms.", "The values leave out spin–orbit coupling."], "caution": "The crystal's structure or ground state is in some doubt; see the notes after the results.", "structure": {"cell": {"a": 8.686, "c": 20.298}, "sites": [["Cs", "3a", 0, 0, 0], ["Rb", "3a", 0, 0, 0.4945], ["In", "3a", 0, 0, 0.2521], ["In", "3a", 0, 0, 0.7526], ["I", "9b", 0.0197, 0.4536, 0.002], ["I", "9b", 0.1096, 0.7551, 0.8364]], "relaxed_in": "r²SCAN+rVV10", "starting_structure": "a calculated one from the Alexandria database"}, "values": {"mean_charges_e": {"Cs": 0.85, "Rb": 0.87, "In": 0.93, "I": -0.6}, "charges_of_unlike_sites_e": {"In1": 1.15, "In2": 0.71}, "mean_basin_volumes_Å3": {"Cs": 43.2, "Rb": 34.1, "In": 22.4, "I": 53.2}}, "ground_state": {"method": "r²SCAN+rVV10", "program": "our DFT code", "energy_above_hull_meV_per_atom": 33, "magnetic_order": "none"}, "notes_on_the_results": {"notes": ["The remaining notes are on the crystal's structure and ground state.", "In r²SCAN+rVV10, a gap as narrow as this crystal's is often half the real one, or less."]}, "run_times": {"this_property": ["Our DFT code, r²SCAN+rVV10 single point with Bader charges (10 atoms, 98 k-points): 70 s on 4 vCPUs (Intel Xeon)."]}}